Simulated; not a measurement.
{"formula": "MgRhAl4", "space_group": "Pmma", "property": "Bader charges", "method": {"name": "r²SCAN, with Bader's analysis of the density", "program": "our DFT code", "known_error": "In our tests on over 100 crystals, our DFT code's and VASP's mean charges of an element differed by 0.01 e in the median, and by about 0.3 e at most, in perchlorates, where our DFT code's match a calculation with all the electrons."}, "notes": ["Sites are numbered by element in the order of the structure's list, and are given only where an element's atoms differ by 0.05 e or more.", "A Bader charge is not an oxidation state: in a salt it's usually smaller, and in an alloy it also counts how the atoms share the space.", "Our own script averages the atoms' charges, and gives any maximum of the density on a bond between two like atoms of a non-metal or metalloid to those atoms.", "Electrons between the atoms, as in an electride, count as an atom's unless the density has a maximum there."], "values": {"mean_charges_e": {"Mg": 1.55, "Rh": -4.82, "Al": 0.82}, "charges_of_unlike_sites_e": {"Al1": 1.47, "Al2": 0.39, "Al3": 0.71}, "mean_basin_volumes_Å3": {"Mg": 7.1, "Rh": 37.9, "Al": 14.4}}, "structure": {"cell": {"a": 7.987, "b": 3.906, "c": 6.587}, "sites": [["Mg", "2e", 0.25, 0, 0.3987], ["Rh", "2e", 0.25, 0, 0.7987], ["Al", "2a", 0, 0, 0], ["Al", "2f", 0.25, 0.5, 0.0587], ["Al", "4j", 0.0598, 0.5, 0.6921]], "relaxed_in": "r²SCAN", "starting_structure": "a calculated one from the Alexandria database"}, "ground_state": {"method": "r²SCAN", "program": "our DFT code", "energy_above_hull_meV_per_atom": 17, "magnetic_order": "none"}, "run_times": {"this_property": ["Our DFT code, r²SCAN single point with Bader charges (12 atoms, 420 k-points): 44 s on 4 vCPUs (Intel Xeon)."]}}